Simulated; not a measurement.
{"formula": "ScAgGa", "space_group": "C2/m", "property": "relaxed structure and formation energy", "method": {"name": "r²SCAN", "program": "dft", "known_error": "On alloys and other crystals with few anions or none in our tests, it missed measured formation enthalpies by 0.05 eV per atom and volumes by 1.5% on average. Its competing phases and elements may have used any of our builds. Put on one zero, their energies agreed within 0.13 meV per atom in nine of ten, but about one magnetic run in fifty ended in another state."}, "notes": ["A learned potential took the relaxation's first steps, and DFT finished it. No distortion of lower symmetry was looked for, except any that an order of spins or orbitals brings, so the crystal may be unstable against one.", "The hull is built from a list of measured and predicted phases of these elements, in the same method. Most of those were relaxed by a learned potential and then loosely by DFT, which in a few left the potential's cell as it was.", "In our tests the cohesive energies of 22 transition metals missed by 0.4 eV per atom on average, and a compound carries its elements' errors in proportion.", "The states at the Fermi level are averaged over about 0.1 eV.", "The formation energy is relative to hcp Sc (ferromagnetic in r²SCAN, unlike the real metal; the moments lower that metal by about 40 meV per Sc atom), fcc Ag and α-Ga."], "values": {"formation_energy_eV_per_atom": -0.436, "energy_above_hull_meV_per_atom": 38, "cohesive_energy_eV_per_atom": 3.68, "band_gap_eV": 0.0, "states_at_fermi_level_per_eV_per_atom": 0.45, "unenhanced_sommerfeld_coefficient_mJ_per_K2_per_mol_of_atoms": 1.05, "density_g_per_cm3": 6.63, "volume_Å3_per_atom": 18.59, "magnetic_order": "none", "dimensions_of_bonding": 3, "is_polar": false, "nearest_neighbours_Å": {"Ga–Ga": 2.48, "Ag–Ga": 2.54, "Sc–Ga": 3.0}, "neighbours": {"Sc": "6 Ga at 3.00 to 3.19 Å, 6 Ag at 3.00 to 3.11 Å and 2 Sc at 3.30 and 3.40 Å", "Ag": "3 Ga (2 at 2.54 and 1 at 2.82 Å), 1 Ag at 2.71 Å and 6 Sc at 3.00 to 3.11 Å", "Ga": "1 Ga at 2.48 Å, 3 Ag (2 at 2.54 and 1 at 2.82 Å) and 6 Sc at 3.00 to 3.19 Å"}, "lowest_mixture_of_other_formulas": [{"formula": "Sc2AgGa2", "space_group": "P4/mbm", "share_of_atoms": 0.476, "formation_energy_eV_per_atom": -0.562, "structure_is_from": "OQMD"}, {"formula": "Sc2AgGa3", "space_group": "P3m1", "share_of_atoms": 0.286, "formation_energy_eV_per_atom": -0.56, "structure_is_by_analogy": true}, {"formula": "ScAg4", "space_group": "I4/m", "share_of_atoms": 0.238, "formation_energy_eV_per_atom": -0.187, "structure_is_from": "the Materials Project"}], "energy_above_that_mixture_meV_per_atom": 36}, "structure": {"cell": {"a": 10.123, "b": 4.378, "c": 6.637, "beta": 130.68}, "sites": [["Sc", "4i", 0.0304, 0, 0.2765], ["Ag", "4i", 0.3275, 0, 0.8725], ["Ga", "4i", 0.3405, 0, 0.3103]], "relaxed_in": "r²SCAN", "before_relaxation": {"source": "a guess, made by putting other elements into another crystal's structure, and relaxing or resizing it with learned potentials", "space_group": "C2/m", "cell": {"a": 9.985, "b": 4.433, "c": 6.431, "beta": 129.26}, "sites": [["Sc", "4i", 0.0242, 0, 0.2699], ["Ag", "4i", 0.3273, 0, 0.864], ["Ga", "4i", 0.3398, 0, 0.3212]]}}, "notes_on_the_results": {"notes": ["The crystal lies 38 meV per atom above another structure of this formula, one built by analogy with a form of CeAgGa, in space group Imm2. That structure has a formation energy of −0.474 eV per atom and 18.5 Å³ per atom, and is listed with 6 atoms in its primitive cell. On its own mesh of k-points, that structure's gap is zero in r²SCAN.", "The relaxed crystal is itself among the listed phases, one built by analogy with a form of ScCuGa.", "No lower state came from starting with parallel or opposed spins."]}, "run_times": {"relaxation_and_ground_state": ["The learned potential PET-MAD, first guess at the structure, which DFT may not use (6 atoms): 11 s on 4 vCPUs (AMD EPYC).", "r²SCAN single point, 8 runs (6 atoms): from 8 s (320 k-points, light settings) to 30 s (288 k-points, spin-polarised, light settings) on 4 vCPUs (Intel Xeon), summing to 2.3 min.", "r²SCAN single point, 4 runs (12 atoms, spin-polarised, light settings): from 7 s (144 k-points) to 23 s (160 k-points) on 16 vCPUs, summing to 64 s.", "r²SCAN relaxation, 2 runs (6 atoms): 12 s (360 k-points, 5 steps) and 15 s (768 k-points, 4 steps) on 16 vCPUs (Intel Xeon).", "r²SCAN single point with band energies (6 atoms, 400 k-points, bands at 505 k-points): 12 s on 16 vCPUs (Intel Xeon).", "Together these used 38 vCPU-minutes."]}}